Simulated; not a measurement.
{"formula": "AgCuSc2O4", "space_group": "P-6m2", "property": "Pockels effect", "method": {"name": "r²SCAN perturbation theory for χ⁽²⁾, the Raman tensors, the Born charges and the vibrations at Γ, in a clamped cell at 0 K and at low optical frequency", "program": "The DFT code, with our own scripts for combining those by Veithen, Gonze and Ghosez's formula", "known_error": "In our tests on ten bulk crystals with gaps over 1.5 eV in r²SCAN, a main entry was typically 16% from the measured one and 0.6 to 1.3 times it, but three or four times off against films of AlN and GaN, and other entries were rougher."}, "notes": ["r is in Voigt's notation, with x along a and z along c. Symmetry gives the entries that aren't listed, and all change sign in the inverted crystal.", "Each largest value is over all polarisations of the light and directions of the field. The field's sense, which isn't given, is the one that makes r positive, and its parts' signs follow that.", "A field E changes the refractive index n by −n³rE/2.", "Copper's filled 3d levels lie too high in r²SCAN, which often makes the gap far too narrow, so the electrons' response may be several times too large.", "The remaining notes are on the crystal's structure and ground state.", "r²SCAN binds monovalent Cu in oxides too weakly against divalent Cu and the metal, by about 0.1 eV for each Cu atom in our test against measurement. So it makes Cu₂O unstable against CuO and Cu, though the real one is stable.", "r²SCAN puts Cu's and Ag's filled d levels too high, so such a compound's gap is typically 0.8 to 1.5 eV too narrow, and can close."], "structure": {"cell": {"a": 3.21, "c": 11.877}, "sites": [["Ag", "1a", 0, 0, 0], ["Cu", "1d", "1/3", "2/3", 0.5], ["Sc", "2i", "2/3", "1/3", 0.2608], ["O", "2g", 0, 0, 0.1748], ["O", "2h", "1/3", "2/3", 0.3467]], "relaxed_in": "r²SCAN", "starting_structure": "a calculated one from the Open Quantum Materials Database"}, "values": {"largest_r_pm_per_V": 0.18, "largest_n3r_pm_per_V": 2.46, "largest_n3r_over_the_permittivity_along_the_field_pm_per_V": 0.17, "of_the_largest_r": {"light_polarised": "along a", "field": "at θ = 90° from z and φ = 90° from x", "electrons_part_pm_per_V": 0.09, "ions_part_pm_per_V": 0.09, "clamped_permittivity_along_the_field": 14.4, "vibrations_that_give_most": [{"frequency_cm-1": 349, "part_pm_per_V": -0.2, "kinetic_energy": "67% on O and 33% on Sc"}, {"frequency_cm-1": 128, "part_pm_per_V": 0.14, "kinetic_energy": "60% on Cu and 29% on Sc"}, {"frequency_cm-1": 405, "part_pm_per_V": 0.13, "kinetic_energy": "99% on O"}]}, "r_pm_per_V": {"r22": 0.18}, "electrons_parts_pm_per_V": {"r22": 0.09}, "ions_parts_pm_per_V": {"r22": 0.09}, "refractive_indices_for_light_polarised": {"across c": 2.379, "along c": 2.251}}, "ground_state": {"method": "r²SCAN", "program": "dft", "energy_above_hull_meV_per_atom": 59, "magnetic_order": "none"}, "notes_on_the_results": {"notes": ["The electrons' response keeps r²SCAN's own gap, which is about 2.1 eV on its k-mesh, though a mesh can miss the band edges. The cell is clamped, as above its acoustic resonances, so the part that a piezoelectric strain adds is left out.", "The product n³r is largest for about the same light and field as r.", "The ratio of n³r to the clamped permittivity along the field is largest for about the same light and field as r."]}, "run_times": {"this_property": ["r²SCAN DFPT Raman tensors and χ⁽²⁾ with their ground state (8 atoms, 98 k-points, further k-points of its own for the field's response): 46 s on 16 vCPUs (AMD EPYC).", "r²SCAN DFPT Γ-point phonons, permittivity and Born charges with their ground state (8 atoms, 243 k-points, further k-points of its own for the field's response): 20 s on 16 vCPUs (AMD EPYC).", "Together these used 18 vCPU-minutes."]}}